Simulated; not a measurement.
{"material": "amorphous Si₀.₇Ti₀.₃O₂ on SiGe₃", "family": "amorphous insulators on silicon, germanium and other cubic channels", "design": {"channel": "SiGe3", "host": "Si", "guest": "Ti", "share": 0.3, "nitrogen": 0}, "what": "one periodic stack of amorphous Si₀.₇Ti₀.₃O₂ and SiGe₃(001), with two interfaces", "formula": "Ti13Ge64O104Si55", "method": "A stack is periodic, with two abrupt interfaces on SiGe₃(001), and has no native oxide, interlayer, hydrogen or fixed charge. The insulator has just enough extra anions to take the electrons of the faces' cut bonds. The channel is an unstrained, ordered cell of eight atoms, and not a random alloy. The insulator was melted and quenched between the faces by the learned potential PET-MAD, with every mass set to 25 u, under restraints that keep the channel whole, its back bonds free of anions, the anions apart and the film unpolarised. Then r²SCAN relaxed it for up to about eight steps at one k-point, with the channel's inner planes held, and lined up the two sides by the potentials at their atoms. The insulator's edges are medians over 6 cells of the glass alone, which PET-MAD quenched and r²SCAN relaxed. They are from PBE0 with 1/ε∞ of exact exchange, in one snapshot of PET-MAD's zero-point and 300 K vibrations. The channel's edges are HSE06's at r²SCAN's lattice, with the valence edge raised as spin–orbit coupling raises r²SCAN's. The code is our DFT code, but for the channel's lattice and spin–orbit shift and the glass's ε∞, which are VASP's.", "check_against_measurements": {"summary": "This method failed its check, against internal photoemission from one group on 12 channels and photoemission from seven groups on silicon. Between channels, a change in the insulator's conduction edge over the channel's valence edge was 0.68 eV off (root mean square), where 0.5 was allowed and predicting no change gives 0.70. A change of insulator was 0.69 eV off for electrons, against 0.64, and 0.87 for holes, against 0.92. Without silica, both were about twice as far off as predicting no change. Against internal photoemission, the conduction edges of insulators other than silica lay 0.5 eV too low on silicon, on average, and 0.5 eV too high on germanium. Barriers for holes were 0.7 eV too high on average, and Al₂O₃'s and HfO₂'s on silicon 0.9 to 2.3 eV too high. Nine of the alloy channels weren't compared, SiGe among them. The channel's gap, which the barrier for electrons subtracts, is unchecked, as are the density, the permittivity and the bonds.", "properties": {}}, "caveats": ["The potential feels no long-range field, and it sets where the ions near the interface end up, and so the interface's dipole. Melting eight pairs again in r²SCAN moved their mean barriers by up to 0.7 eV, and the standard errors leave that out.", "A stack has a gap if r²SCAN gives it over 0.3 eV at its one k-point. The others are averaged in, and the mean is unsound if they are the majority.", "By our own rule, a cell is partly crystallised if its cations' strongest Bragg peak is over half a perfect crystal's. Glassy ones have 0.15 to 0.4 of it, and some lie between.", "The hybrid's gaps of these glasses can miss those of real films by about 2 eV either way. Silica's is 9.9 eV against a measured 8.9 (Afanas'ev and Stesmans, 2000)."], "this_stack": {"electron_barrier_ev": 1.751, "hole_barrier_ev": 4.643, "r2scan_gap_at_one_k_point_ev": 0.438}, "mean_of_all_stacks": {"electron_barrier_ev": 1.945, "hole_barrier_ev": 4.45, "percent_with_a_gap": 100.0}, "partly_crystallised": false, "strongest_bragg_peak_of_the_cations": 0.176, "mean_atom_of_the_channel_faces": {"bonds_to_insulator_anions": 2.062, "bonds_to_insulator_cations": 0.0, "bonds_along_the_face": 0.0, "share_with_under_four_bonds": 0.125}, "largest_force_left_ev_angstrom": 0.122, "quench_ps": 13.8, "structure_from_learned_potential": {"lattice_angstrom": [[11.229, 0.0, 0.0], [0.0, 11.229, 0.0], [0.0, 0.0, 33.341]], "sites_fractional": [["Ge", 0.9947, 0.9697, 0.4118], ["Ge", 0.268, 0.3059, 0.4311], ["Ge", 0.997, 0.478, 0.4207], ["Ge", 0.2745, 0.7809, 0.415], ["Ge", 0.4862, 0.9813, 0.4129], ["Ge", 0.7775, 0.2752, 0.4228], ["Ge", 0.5338, 0.5244, 0.4178], ["Ge", 0.7495, 0.7636, 0.4144], ["Ge", 0.3574, 0.1373, 0.3841], ["Ge", 0.3743, 0.6195, 0.3788], ["Ge", 0.8772, 0.1264, 0.3794], ["Ge", 0.8792, 0.6222, 0.3802], ["Si", 0.1335, 0.3713, 0.3773], ["Si", 0.1386, 0.8787, 0.3702], ["Si", 0.6339, 0.3748, 0.3783], ["Si", 0.6259, 0.8785, 0.3711], ["Si", 0.2574, 0.0099, 0.3352], ["Si", 0.2479, 0.4994, 0.337], ["Si", 0.7521, 0.0057, 0.336], ["Si", 0.7532, 0.5006, 0.3376], ["Ge", 0.0032, 0.2516, 0.3372], ["Ge", 0.0035, 0.7472, 0.3369], ["Ge", 0.499, 0.2485, 0.34], ["Ge", 0.4989, 0.7468, 0.3357], ["Ge", 0.1264, 0.1236, 0.2947], ["Ge", 0.3736, 0.3764, 0.2947], ["Ge", 0.1264, 0.6236, 0.2947], ["Ge", 0.3736, 0.8764, 0.2947], ["Ge", 0.6264, 0.1236, 0.2947], ["Ge", 0.8736, 0.3764, 0.2947], ["Ge", 0.6264, 0.6236, 0.2947], ["Ge", 0.8736, 0.8764, 0.2947], ["Ge", 0.0014, 0.9986, 0.2517], ["Ge", 0.2486, 0.2514, 0.2517], ["Ge", 0.0014, 0.4986, 0.2517], ["Ge", 0.2486, 0.7514, 0.2517], ["Ge", 0.5014, 0.9986, 0.2517], ["Ge", 0.7486, 0.2514, 0.2517], ["Ge", 0.5014, 0.4986, 0.2517], ["Ge", 0.7486, 0.7514, 0.2517], ["Ge", 0.3736, 0.1236, 0.2096], ["Ge", 0.3736, 0.6236, 0.2096], ["Ge", 0.8736, 0.1236, 0.2096], ["Ge", 0.8736, 0.6236, 0.2096], ["Si", 0.1264, 0.3764, 0.2096], ["Si", 0.1264, 0.8764, 0.2096], ["Si", 0.6264, 0.3764, 0.2096], ["Si", 0.6264, 0.8764, 0.2096], ["Si", 0.2486, 0.9986, 0.1684], ["Si", 0.2486, 0.4986, 0.1684], ["Si", 0.7486, 0.9986, 0.1684], ["Si", 0.7486, 0.4986, 0.1684], ["Ge", 0.0014, 0.2514, 0.1684], ["Ge", 0.0014, 0.7514, 0.1684], ["Ge", 0.5014, 0.2514, 0.1684], ["Ge", 0.5014, 0.7514, 0.1684], ["Ge", 0.1264, 0.1236, 0.1263], ["Ge", 0.3736, 0.3764, 0.1263], ["Ge", 0.1264, 0.6236, 0.1263], ["Ge", 0.3736, 0.8764, 0.1263], ["Ge", 0.6264, 0.1236, 0.1263], ["Ge", 0.8736, 0.3764, 0.1263], ["Ge", 0.6264, 0.6236, 0.1263], ["Ge", 0.8736, 0.8764, 0.1263], ["Ge", 0.9947, 0.0046, 0.0847], ["Ge", 0.2563, 0.2478, 0.0823], ["Ge", 0.0089, 0.4993, 0.0815], ["Ge", 0.2484, 0.7545, 0.0837], ["Ge", 0.4995, 0.0022, 0.081], ["Ge", 0.7474, 0.253, 0.0822], ["Ge", 0.5058, 0.5014, 0.0815], ["Ge", 0.7505, 0.7471, 0.083], ["Ge", 0.3641, 0.1183, 0.0344], ["Ge", 0.3558, 0.6121, 0.0424], ["Ge", 0.8657, 0.1198, 0.0399], ["Ge", 0.8625, 0.6044, 0.0406], ["Si", 0.1567, 0.3857, 0.0393], ["Si", 0.1189, 0.884, 0.0446], ["Si", 0.6504, 0.3905, 0.0377], ["Si", 0.6297, 0.8788, 0.0419], ["Si", 0.1877, 0.0267, 0.9976], ["Si", 0.2814, 0.4351, 0.9803], ["Si", 0.7793, 0.9614, 0.9983], ["Si", 0.7965, 0.4519, 0.9823], ["Ge", 0.0045, 0.2645, 0.0105], ["Ge", 0.9855, 0.7557, 0.0076], ["Ge", 0.5028, 0.2712, 0.001], ["Ge", 0.485, 0.7542, 0.007], ["O", 0.1512, 0.2661, 0.4666], ["Si", 0.4119, 0.2411, 0.528], ["Si", 0.9496, 0.8384, 0.7384], ["O", 0.7872, 0.5744, 0.9546], ["Si", 0.4323, 0.5094, 0.5071], ["O", 0.4972, 0.5951, 0.539], ["O", 0.0396, 0.1834, 0.777], ["O", 0.8779, 0.6031, 0.649], ["Ti", 0.8179, 0.0503, 0.7051], ["O", 0.9265, 0.504, 0.5732], ["O", 0.1928, 0.4413, 0.8634], ["O", 0.8365, 0.139, 0.6605], ["O", 0.1607, 0.6454, 0.8028], ["O", 0.7342, 0.1899, 0.8926], ["Si", 0.9325, 0.4521, 0.7642], ["O", 0.4725, 0.6236, 0.7127], ["O", 0.1919, 0.3044, 0.7152], ["O", 0.8885, 0.3761, 0.4402], ["Ti", 0.0151, 0.3788, 0.5884], ["O", 0.6369, 0.6382, 0.4121], ["O", 0.8924, 0.8568, 0.4209], ["O", 0.7542, 0.4956, 0.8606], ["Si", 0.4911, 0.4063, 0.6468], ["O", 0.7817, 0.9652, 0.8762], ["O", 0.9141, 0.48, 0.7166], ["O", 0.3503, 0.4144, 0.6567], ["O", 0.7145, 0.7859, 0.9241], ["O", 0.8678, 0.1437, 0.8299], ["Si", 0.6737, 0.6584, 0.9427], ["O", 0.301, 0.7681, 0.7596], ["Si", 0.1463, 0.231, 0.514], ["O", 0.8983, 0.2735, 0.6001], ["O", 0.518, 0.4979, 0.6106], ["O", 0.0578, 0.7101, 0.9624], ["O", 0.9393, 0.9449, 0.7059], ["O", 0.4193, 0.4031, 0.9891], ["O", 0.5959, 0.6684, 0.9826], ["Si", 0.8267, 0.156, 0.6126], ["Ti", 0.8558, 0.63, 0.596], ["Si", 0.1808, 0.7803, 0.7861], ["O", 0.7147, 0.6072, 0.7045], ["O", 0.0715, 0.4268, 0.7752], ["Si", 0.8191, 0.8324, 0.4974], ["O", 0.7182, 0.2176, 0.4677], ["Ti", 0.1021, 0.1096, 0.9142], ["Si", 0.1421, 0.6183, 0.9399], ["O", 0.8727, 0.0459, 0.5847], ["Ti", 0.3307, 0.6213, 0.7379], ["O", 0.8786, 0.9685, 0.4974], ["O", 0.519, 0.4884, 0.4689], ["O", 0.4917, 0.1989, 0.49], ["O", 0.9834, 0.6218, 0.8614], ["O", 0.4788, 0.1415, 0.7864], ["Si", 0.4824, 0.9998, 0.7912], ["O", 0.8611, 0.3368, 0.7812], ["Si", 0.8975, 0.1974, 0.7856], ["Ti", 0.5357, 0.8756, 0.6274], ["O", 0.3064, 0.5587, 0.49], ["O", 0.9268, 0.3892, 0.9886], ["O", 0.3709, 0.5185, 0.7779], ["O", 0.1987, 0.9465, 0.955], ["O", 0.3878, 0.8742, 0.4351], ["O", 0.634, 0.7886, 0.7526], ["Si", 0.4134, 0.232, 0.8165], ["Si", 0.1547, 0.3876, 0.9065], ["O", 0.2559, 0.5736, 0.967], ["O", 0.194, 0.6723, 0.898], ["Ti", 0.7147, 0.843, 0.796], ["Si", 0.8564, 0.6009, 0.6966], ["O", 0.1797, 0.8581, 0.8271], ["O", 0.3763, 0.0573, 0.9386], ["O", 0.6097, 0.9599, 0.8099], ["O", 0.5346, 0.5551, 0.8361], ["Ti", 0.8417, 0.6095, 0.8368], ["O", 0.677, 0.9763, 0.7073], ["O", 0.5229, 0.8316, 0.6795], ["O", 0.601, 0.4949, 0.7622], ["O", 0.7419, 0.3552, 0.9501], ["O", 0.7282, 0.0017, 0.9545], ["O", 0.6971, 0.624, 0.584], ["O", 0.0754, 0.9983, 0.4564], ["O", 0.7207, 0.7912, 0.4656], ["Ti", 0.1385, 0.5944, 0.8536], ["Ti", 0.1573, 0.2912, 0.7679], ["O", 0.1901, 0.7348, 0.4564], ["O", 0.9183, 0.7156, 0.7165], ["O", 0.5583, 0.2169, 0.9438], ["O", 0.9277, 0.7375, 0.501], ["Si", 0.4989, 0.4811, 0.7961], ["O", 0.4041, 0.3839, 0.5285], ["O", 0.4932, 0.3482, 0.8125], ["O", 0.1032, 0.4095, 0.6336], ["Ti", 0.2038, 0.4223, 0.6765], ["O", 0.5854, 0.3733, 0.889], ["O", 0.278, 0.254, 0.8026], ["O", 0.0792, 0.8921, 0.5297], ["O", 0.3287, 0.8736, 0.8918], ["O", 0.4752, 0.1952, 0.5676], ["Si", 0.022, 0.996, 0.5018], ["O", 0.469, 0.9473, 0.7464], ["O", 0.4844, 0.0325, 0.6221], ["O", 0.5901, 0.0282, 0.4493], ["O", 0.9511, 0.0817, 0.9031], ["O", 0.0888, 0.262, 0.9001], ["Si", 0.028, 0.7577, 0.5362], ["O", 0.2572, 0.3559, 0.9395], ["Si", 0.5738, 0.8831, 0.7208], ["O", 0.6835, 0.1503, 0.6004], ["O", 0.5199, 0.2678, 0.639], ["O", 0.8221, 0.1299, 0.7518], ["Si", 0.3341, 0.9157, 0.9378], ["O", 0.5673, 0.9705, 0.8999], ["Ti", 0.4887, 0.1093, 0.9059], ["O", 0.752, 0.8354, 0.5405], ["O", 0.4948, 0.7388, 0.6003], ["O", 0.1293, 0.6582, 0.5278], ["Si", 0.5525, 0.6149, 0.5837], ["O", 0.2796, 0.1861, 0.5258], ["O", 0.1037, 0.1337, 0.9758], ["Si", 0.176, 0.6165, 0.484], ["O", 0.4259, 0.1813, 0.8628], ["O", 0.9647, 0.7421, 0.5793], ["Si", 0.5391, 0.1597, 0.6085], ["O", 0.5926, 0.5979, 0.9087], ["O", 0.4097, 0.8323, 0.9664], ["Si", 0.8352, 0.0996, 0.8741], ["Si", 0.2687, 0.9392, 0.853], ["O", 0.6807, 0.9055, 0.6106], ["O", 0.0748, 0.4925, 0.9276], ["O", 0.1908, 0.0467, 0.8732], ["Si", 0.663, 0.2901, 0.9181], ["O", 0.8601, 0.8725, 0.7751], ["O", 0.0824, 0.5266, 0.4624], ["O", 0.0812, 0.8309, 0.7566], ["O", 0.2154, 0.5619, 0.7053], ["Si", 0.6984, 0.9243, 0.9138], ["O", 0.3748, 0.9688, 0.8221], ["O", 0.5738, 0.4341, 0.6853], ["Si", 0.6149, 0.5065, 0.8727], ["O", 0.6554, 0.0614, 0.525], ["O", 0.0507, 0.1244, 0.5206], ["O", 0.104, 0.3347, 0.5449], ["O", 0.8812, 0.5683, 0.7867], ["Ti", 0.7379, 0.9784, 0.5641], ["Si", 0.6158, 0.1257, 0.4839], ["O", 0.741, 0.7345, 0.8347], ["O", 0.8859, 0.8692, 0.9885], ["Si", 0.5927, 0.5424, 0.7162]]}, "structure_after_r2scan": {"lattice_angstrom": [[11.229, 0.0, 0.0], [0.0, 11.229, 0.0], [0.0, 0.0, 33.341]], "sites_fractional": [["Ge", 0.9887, 0.9627, 0.4139], ["Ge", 0.2621, 0.3041, 0.4369], ["Ge", 0.9943, 0.4681, 0.4218], ["Ge", 0.2668, 0.7778, 0.4167], ["Ge", 0.4783, 0.9775, 0.4142], ["Ge", 0.7716, 0.269, 0.4247], ["Ge", 0.5307, 0.5202, 0.4191], ["Ge", 0.7407, 0.7611, 0.4165], ["Ge", 0.3508, 0.1383, 0.384], ["Ge", 0.3698, 0.6175, 0.3804], ["Ge", 0.8739, 0.1219, 0.3813], ["Ge", 0.8785, 0.6181, 0.3808], ["Si", 0.1328, 0.3618, 0.3777], ["Si", 0.1338, 0.8764, 0.3715], ["Si", 0.6305, 0.371, 0.3795], ["Si", 0.62, 0.8761, 0.3715], ["Si", 0.2546, 0.0066, 0.3362], ["Si", 0.2452, 0.496, 0.3378], ["Si", 0.7495, 0.0026, 0.3369], ["Si", 0.7509, 0.4973, 0.3385], ["Ge", 0.9988, 0.2479, 0.3378], ["Ge", 0.0011, 0.745, 0.3372], ["Ge", 0.4969, 0.2462, 0.34], ["Ge", 0.4949, 0.7433, 0.3364], ["Ge", 0.1264, 0.1236, 0.2947], ["Ge", 0.3736, 0.3764, 0.2947], ["Ge", 0.1264, 0.6236, 0.2947], ["Ge", 0.3736, 0.8764, 0.2947], ["Ge", 0.6264, 0.1236, 0.2947], ["Ge", 0.8736, 0.3764, 0.2947], ["Ge", 0.6264, 0.6236, 0.2947], ["Ge", 0.8736, 0.8764, 0.2947], ["Ge", 0.0014, 0.9986, 0.2517], ["Ge", 0.2486, 0.2514, 0.2517], ["Ge", 0.0014, 0.4986, 0.2517], ["Ge", 0.2486, 0.7514, 0.2517], ["Ge", 0.5014, 0.9986, 0.2517], ["Ge", 0.7486, 0.2514, 0.2517], ["Ge", 0.5014, 0.4986, 0.2517], ["Ge", 0.7486, 0.7514, 0.2517], ["Ge", 0.3736, 0.1236, 0.2096], ["Ge", 0.3736, 0.6236, 0.2096], ["Ge", 0.8736, 0.1236, 0.2096], ["Ge", 0.8736, 0.6236, 0.2096], ["Si", 0.1264, 0.3764, 0.2096], ["Si", 0.1264, 0.8764, 0.2096], ["Si", 0.6264, 0.3764, 0.2096], ["Si", 0.6264, 0.8764, 0.2096], ["Si", 0.2486, 0.9986, 0.1684], ["Si", 0.2486, 0.4986, 0.1684], ["Si", 0.7486, 0.9986, 0.1684], ["Si", 0.7486, 0.4986, 0.1684], ["Ge", 0.0014, 0.2514, 0.1684], ["Ge", 0.0014, 0.7514, 0.1684], ["Ge", 0.5014, 0.2514, 0.1684], ["Ge", 0.5014, 0.7514, 0.1684], ["Ge", 0.1264, 0.1236, 0.1263], ["Ge", 0.3736, 0.3764, 0.1263], ["Ge", 0.1264, 0.6236, 0.1263], ["Ge", 0.3736, 0.8764, 0.1263], ["Ge", 0.6264, 0.1236, 0.1263], ["Ge", 0.8736, 0.3764, 0.1263], ["Ge", 0.6264, 0.6236, 0.1263], ["Ge", 0.8736, 0.8764, 0.1263], ["Ge", 0.9911, 0.0068, 0.0852], ["Ge", 0.2527, 0.2484, 0.0818], ["Ge", 0.003, 0.5033, 0.0817], ["Ge", 0.2478, 0.7537, 0.0845], ["Ge", 0.4952, 0.0044, 0.082], ["Ge", 0.7445, 0.2543, 0.0822], ["Ge", 0.5018, 0.5051, 0.0816], ["Ge", 0.7478, 0.7487, 0.0844], ["Ge", 0.3537, 0.1091, 0.0341], ["Ge", 0.3473, 0.6088, 0.0415], ["Ge", 0.8574, 0.1159, 0.0392], ["Ge", 0.8493, 0.6024, 0.041], ["Si", 0.1523, 0.3908, 0.0399], ["Si", 0.1094, 0.876, 0.0474], ["Si", 0.6367, 0.3862, 0.0377], ["Si", 0.6212, 0.8753, 0.0441], ["Si", 0.1922, 0.9926, 0.9971], ["Si", 0.2681, 0.4389, 0.9813], ["Si", 0.7651, 0.9572, 0.0004], ["Si", 0.7741, 0.4407, 0.9842], ["Ge", 0.9894, 0.2729, 0.0145], ["Ge", 0.9712, 0.7547, 0.0109], ["Ge", 0.4841, 0.2657, 0.0036], ["Ge", 0.4845, 0.7476, 0.0078], ["O", 0.1454, 0.2493, 0.4703], ["Si", 0.4008, 0.2326, 0.5291], ["Si", 0.9197, 0.8242, 0.7413], ["O", 0.769, 0.5552, 0.9531], ["Si", 0.4228, 0.4994, 0.5074], ["O", 0.4896, 0.5644, 0.5441], ["O", 0.0203, 0.1724, 0.7828], ["O", 0.8654, 0.5904, 0.6524], ["Ti", 0.7915, 0.0391, 0.7072], ["O", 0.9157, 0.4848, 0.5765], ["O", 0.1632, 0.4416, 0.8651], ["O", 0.8193, 0.1277, 0.6631], ["O", 0.1157, 0.6345, 0.8043], ["O", 0.6944, 0.1766, 0.8929], ["Si", 0.9075, 0.4377, 0.767], ["O", 0.4487, 0.6157, 0.7139], ["O", 0.1728, 0.2837, 0.7192], ["O", 0.8829, 0.3713, 0.4418], ["Ti", 0.004, 0.3581, 0.5904], ["O", 0.6341, 0.6344, 0.4138], ["O", 0.8798, 0.8545, 0.4221], ["O", 0.7171, 0.4839, 0.861], ["Si", 0.4769, 0.3835, 0.6525], ["O", 0.7634, 0.9534, 0.8789], ["O", 0.884, 0.4628, 0.7196], ["O", 0.3336, 0.3827, 0.6586], ["O", 0.7031, 0.7748, 0.9277], ["O", 0.8408, 0.1329, 0.8328], ["Si", 0.6594, 0.6474, 0.9456], ["O", 0.2688, 0.7489, 0.7617], ["Si", 0.1402, 0.2121, 0.5173], ["O", 0.8866, 0.2527, 0.6009], ["O", 0.5087, 0.4807, 0.6184], ["O", 0.0345, 0.7054, 0.9649], ["O", 0.903, 0.9238, 0.7067], ["O", 0.4053, 0.3986, 0.989], ["O", 0.5972, 0.6509, 0.9886], ["Si", 0.8132, 0.1381, 0.6149], ["Ti", 0.8451, 0.6107, 0.599], ["Si", 0.1491, 0.7664, 0.788], ["O", 0.6891, 0.5923, 0.704], ["O", 0.0475, 0.414, 0.7767], ["Si", 0.8049, 0.8199, 0.5008], ["O", 0.7112, 0.2099, 0.4698], ["Ti", 0.075, 0.1043, 0.9144], ["Si", 0.1181, 0.6166, 0.9414], ["O", 0.8578, 0.0232, 0.5892], ["Ti", 0.3059, 0.6063, 0.7384], ["O", 0.867, 0.9545, 0.5023], ["O", 0.5152, 0.4844, 0.4705], ["O", 0.484, 0.1869, 0.4929], ["O", 0.9413, 0.6136, 0.8661], ["O", 0.45, 0.1314, 0.7866], ["Si", 0.4513, 0.9899, 0.7922], ["O", 0.8377, 0.3229, 0.7848], ["Si", 0.8771, 0.1846, 0.7891], ["Ti", 0.5132, 0.8635, 0.6261], ["O", 0.306, 0.5679, 0.4909], ["O", 0.9093, 0.3938, 0.9938], ["O", 0.3459, 0.5059, 0.7792], ["O", 0.2294, 0.8829, 0.967], ["O", 0.3797, 0.8719, 0.4369], ["O", 0.6058, 0.7811, 0.7512], ["Si", 0.3956, 0.2239, 0.8186], ["Si", 0.1334, 0.3856, 0.9088], ["O", 0.2384, 0.5748, 0.9654], ["O", 0.1581, 0.6734, 0.8984], ["Ti", 0.6818, 0.8305, 0.7961], ["Si", 0.8323, 0.5853, 0.6993], ["O", 0.1577, 0.8403, 0.8297], ["O", 0.3617, 0.0369, 0.9374], ["O", 0.579, 0.9486, 0.8105], ["O", 0.493, 0.5425, 0.8419], ["Ti", 0.8057, 0.5986, 0.8383], ["O", 0.6435, 0.9782, 0.7105], ["O", 0.4939, 0.8313, 0.6791], ["O", 0.5783, 0.5038, 0.7677], ["O", 0.7364, 0.3326, 0.9518], ["O", 0.708, 0.9924, 0.9567], ["O", 0.6859, 0.6032, 0.5885], ["O", 0.0637, 0.9834, 0.4601], ["O", 0.7086, 0.7861, 0.4677], ["Ti", 0.0978, 0.5905, 0.8564], ["Ti", 0.1369, 0.2799, 0.7719], ["O", 0.1764, 0.7307, 0.4571], ["O", 0.8919, 0.6964, 0.7222], ["O", 0.5378, 0.2062, 0.9484], ["O", 0.9124, 0.7234, 0.5035], ["Si", 0.473, 0.4739, 0.7995], ["O", 0.375, 0.3722, 0.5231], ["O", 0.48, 0.3373, 0.8127], ["O", 0.085, 0.3849, 0.6373], ["Ti", 0.1878, 0.3961, 0.6792], ["O", 0.5572, 0.3703, 0.8973], ["O", 0.2587, 0.2526, 0.8075], ["O", 0.0669, 0.8751, 0.5329], ["O", 0.3171, 0.8528, 0.892], ["O", 0.4702, 0.2138, 0.5704], ["Si", 0.0113, 0.9805, 0.5053], ["O", 0.4349, 0.9346, 0.7478], ["O", 0.4661, 0.0219, 0.6163], ["O", 0.583, 0.0202, 0.451], ["O", 0.9173, 0.0894, 0.9079], ["O", 0.0712, 0.2587, 0.9019], ["Si", 0.015, 0.7408, 0.5381], ["O", 0.2382, 0.3576, 0.941], ["Si", 0.5426, 0.8791, 0.7212], ["O", 0.6713, 0.1347, 0.6018], ["O", 0.5162, 0.2472, 0.6444], ["O", 0.8081, 0.1149, 0.7542], ["Si", 0.3451, 0.8891, 0.9379], ["O", 0.5509, 0.9578, 0.901], ["Ti", 0.4764, 0.0988, 0.9076], ["O", 0.7346, 0.8189, 0.5434], ["O", 0.4815, 0.7178, 0.6028], ["O", 0.1179, 0.6446, 0.5286], ["Si", 0.5412, 0.5923, 0.5885], ["O", 0.2731, 0.1661, 0.53], ["O", 0.1126, 0.0836, 0.9687], ["Si", 0.1704, 0.6115, 0.4845], ["O", 0.4133, 0.1723, 0.8644], ["O", 0.9521, 0.7232, 0.5814], ["Si", 0.5271, 0.1507, 0.6088], ["O", 0.5689, 0.597, 0.9121], ["O", 0.4504, 0.8177, 0.9594], ["Si", 0.806, 0.0916, 0.8771], ["Si", 0.2463, 0.9212, 0.856], ["O", 0.6615, 0.8907, 0.6134], ["O", 0.0518, 0.4894, 0.9299], ["O", 0.1655, 0.0239, 0.8779], ["Si", 0.6409, 0.2805, 0.9222], ["O", 0.8311, 0.8591, 0.7782], ["O", 0.0839, 0.514, 0.4632], ["O", 0.0524, 0.8265, 0.7592], ["O", 0.1949, 0.5382, 0.7062], ["Si", 0.6806, 0.9117, 0.9166], ["O", 0.3449, 0.9618, 0.8236], ["O", 0.5434, 0.4139, 0.6945], ["Si", 0.5817, 0.4998, 0.8772], ["O", 0.6465, 0.0505, 0.5269], ["O", 0.0434, 0.1071, 0.5249], ["O", 0.0983, 0.3164, 0.5485], ["O", 0.8562, 0.5534, 0.7898], ["Ti", 0.7225, 0.9633, 0.5663], ["Si", 0.6092, 0.1171, 0.4856], ["O", 0.7005, 0.7204, 0.8347], ["O", 0.874, 0.8686, 0.9908], ["Si", 0.5676, 0.5338, 0.7199]]}, "definitions": "The barrier for holes is the channel's valence edge less the insulator's, and that for electrons is the insulator's conduction edge less the channel's. By our own rule, the glass's valence edge passes over one filled level for every 20 anions, which in oxides usually puts it 0.2 to 0.7 eV under the highest, and with nitrogen can put it further. Its conduction edge passes over up to as many empty levels that are spread over fewer than ten atoms.", "run_times": ["r²SCAN and HSE06 on the channel's crystal in our DFT code (8 atoms): 227 s on 16 vCPUs (AMD EPYC).", "melt, quench and vibrations of the glass with PET-MAD, 6 runs (111 atoms): 951 to 2,157 s each on 4 vCPUs (AMD EPYC, Intel Xeon).", "r²SCAN relaxation of the glass in our DFT code, 6 runs (111 atoms): 108 to 285 s each on 16 vCPUs (AMD EPYC).", "levels of the glass in our DFT code, once with HSE06 and twice with dielectric-dependent PBE0, 6 runs (111 atoms): 272 to 908 s each on 16 vCPUs (AMD EPYC, Intel Xeon).", "melt and quench of the insulator on the channel with PET-MAD, 10 runs (236 atoms): 783 to 1,520 s each on 16 vCPUs (AMD EPYC, Intel Xeon).", "r²SCAN relaxation of the stack in our DFT code, 10 runs (236 atoms): 188 to 574 s each on 16 vCPUs (AMD EPYC, Intel Xeon)."]}